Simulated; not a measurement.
{"formula": "Sr3NiGa10", "space_group": "Pmmm", "property": "orbital make-up of the electronic states", "method": {"name": "r²SCAN, with Löwdin's projections of the states", "program": "our DFT code", "known_error": "In our tests on 61 crystals, our DFT code and VASP agreed within 0.05 eV on a centre and 1 point on a share nine times in ten, but another choice of orbitals often changes a share by 10 to 60% of itself, and typically moves a centre by 0.1 eV, or by 0.3 for an early metal's d and 0.7 for a metal's p."}, "notes": ["Our DFT code projects the states on free atoms' orbitals, made orthogonal by Löwdin's method, and our own script averages over energy, so counts and shares are approximate.", "A shell's centre is the mean energy of the middle 80% of its filled states, over all its element's atoms, and its marks are the means around their 10% and 90% points. Its count includes its share of the bonds, so a formally empty shell has one too.", "Energies are from the Fermi level, and states are counted down to −12 eV, or −17 for Ga 4s and Ga 4p. A shell may have gaps between its marks, so its centre is a mean and needn't be a level. Weight in a distant band can pull a mark far out, and the centre too.", "Densities of states are of both spins, and are converged to about 5%, except beside narrow peaks and in dips. Those at the Fermi level are averaged over about 0.1 eV, so beside a steep edge they take in its tail.", "The rest of the states lies in shells that aren't named, such as most elements' outer s, or in no orbital, as between the atoms. Most metals' empty p shells aren't projected on, so their neighbours' counts and shares take in part of that weight.", "The empty d shell of Sr is projected on for the shares, and not for the counts.", "The d shell of Sr is wide enough to take in part of the neighbours' states, so its weight at the Fermi level can be too high."], "structure": {"cell": {"a": 4.316, "b": 4.417, "c": 15.52}, "sites": [["Sr", "1a", 0, 0, 0], ["Sr", "2s", 0.5, 0, 0.2515], ["Ni", "1d", 0.5, 0, 0.5], ["Ga", "2q", 0, 0, 0.4177], ["Ga", "2r", 0, 0.5, 0.1609], ["Ga", "2r", 0, 0.5, 0.322], ["Ga", "2t", 0.5, 0.5, 0.082], ["Ga", "2t", 0.5, 0.5, 0.4181]], "relaxed_in": "r²SCAN", "starting_structure": "a calculated one, made by putting other elements into a structure from the Materials Project or the Crystallography Open Database and relaxing it with the learned potential PET-OMat"}, "values": {"filled_shells": {"Ni 3d": {"electrons_per_atom": 8.9, "centre_eV": -1.86, "lower_mark_eV": -3.0, "upper_mark_eV": -1.0}, "Ga 4s": {"electrons_per_atom": 1.1, "centre_eV": -6.53, "lower_mark_eV": -9.3, "upper_mark_eV": -2.7}, "Ga 4p": {"electrons_per_atom": 2.4, "centre_eV": -2.83, "lower_mark_eV": -7.5, "upper_mark_eV": -0.5}}, "states_at_the_fermi_level_per_eV_per_atom": 0.39, "mean_states_per_eV_per_atom_in_ranges_from_the_fermi_level": {"−1.5 to 0 eV": 0.56, "−0.3 to 0 eV": 0.44, "0 to 0.3 eV": 0.32, "0 to 1.5 eV": 0.28}, "shares_at_the_fermi_level_percent": {"Ga 4p": 61, "Sr 4d": 26, "Ni 3d": 5, "Ga 4s": 5, "the rest": 3}, "states_at_the_fermi_level_per_eV_per_atom_of_its_element": {"Sr 4d": 0.47, "Ni 3d": 0.3, "Ga 4s": 0.025, "Ga 4p": 0.33}}, "ground_state": {"method": "r²SCAN", "program": "our DFT code", "energy_above_hull_meV_per_atom": 34, "magnetic_order": "none"}, "notes_on_the_results": {"notes": ["Within 1.5 eV of the Fermi level the density of states, per eV and atom and averaged over about 0.1 eV, is highest (0.96) at the lower end of that range. Within 1.5 eV of the Fermi level it is lowest (0.21) at +0.85 eV."]}, "run_times": {"this_property": ["Our DFT code, r²SCAN single point with density of states, 2 runs (14 atoms, 192 k-points, 1,125-point k-mesh for the density of states): 77 to 81 s each on 16 vCPUs (Intel Xeon).", "Of these, the runs added for the analysis of the shells (methods run: r²SCAN) used 21 vCPU-minutes.", "Of these, the runs added for the analysis of the Fermi level (methods run: r²SCAN) used 22 vCPU-minutes.", "A calculation may also rest on runs that weren't added for it."]}}